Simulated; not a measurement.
{"property": "capture of carriers at a defect's level", "host": "4H-SiC", "formula": "SiC", "space_group": "P6_3mc", "defect": "As on a site of Si next to O on a site of C", "symbol": "As_Si–O_C", "level": "(+2/+1)", "lies_on": "the hexagonal site of C and the quasi-cubic site of Si", "series": ["Capture at the levels of As_Si–O_C in 4H-SiC", "Capture at the (+2/+1) level of As_Si in 4H-SiC, alone and with a neighbouring defect", "Capture at the (+2/+1) level of O_C in 4H-SiC, alone and with a neighbouring defect"], "method": "Every value is calculated by DFT, and not measured, in our plane-wave PAW DFT code. Each is under its method's name: the screened hybrid HSE06; DD-r²SCAN, which is r²SCAN with a share of 1/ε∞ = 0.151 of unscreened exact exchange; the middle-range hybrid HISS; or plain r²SCAN, whose gap is too narrow. The cell has 160 sites, on r²SCAN's lattice, with a shifted 2×2×2 k-mesh and smooth cutoffs centred on 510 eV (HSE06 and HISS) and 540 eV (DD-r²SCAN and r²SCAN). Each charge's start came from a search of many sites, shapes and spins in r²SCAN and HSE06, on an earlier build. HSE06 relaxed those starts. To find two states that a downhill path joins, one charge's structure is then given the other charge and relaxed. Each method relaxed both states at those spins, and followed each along the line through the minima, with closed shells kept unpolarised. Lower electronic states were searched for at both minima's structures, and not at the other points. The points take a looser SCF tolerance than the default, which moved a test's energy by under 0.2 meV. Where the carrier leaves its orbital on the defect, the difference of the two curves is extended as a straight line. Levels have Kumagai and Oba's correction (Phys. Rev. B 89, 195205), and count from that method's own band edges. The ions beyond the cell are added, as a second vibration that a point charge displaces, to the relaxation energies, Huang–Rhys factors, light, barriers and cross-sections. Cross-sections follow Alkauskas, Yan and Van de Walle (Phys. Rev. B 90, 075202), on each method's anharmonic curves. All take HSE06's electron–phonon coupling with the bands within 26 meV of the edge, uncorrected for the cell's charge, and a point charge's Sommerfeld factor at HSE06's harmonic mean mass. That analysis is by our own code. There is no spin–orbit coupling, dispersion term, vibrational entropy or narrowing of the gap by vibrations.", "lab_check": {"result": "This kind missed most of the marks that were set before it was compared with measurements. Only its levels passed. The figures are HSE06's, mostly for Si, Ge and GaN, and no gate oxide or silicon nitride was checked.", "levels": "Passed in HSE06 and DD-r²SCAN, and missed in the other two. 55 of 57 were found, and missed by 0.13 eV on average (10% of the gap), and by up to 0.67. DD-r²SCAN's missed by 0.13, HISS's by 0.18 and r²SCAN's by 0.28. Differences within a host missed by 0.14 eV, which is 90% of their mean size, though those over 0.2 eV had the right sign in 93% of pairs. The only three in oxides (Ga₂O₃ and ZnO) were all about 0.4 eV too shallow (34 to 71% of their depth). HSE06's gaps of GaN and AlN are 8% too narrow, and the other hybrids' 5 to 16% too wide. Oxides' gaps may be further off.", "relaxation_energies": "Missed. 20 were too large by 0.17 eV on average (53% of the measured mean), as an offset and not a factor, and the other hybrids' were larger still. In GaN about 0.07 eV of that comes from how the measured ones are defined. Changes within a host were good to 28%, and those over 0.1 eV had the right sign in 96% of pairs. Ten phonon energies were 37% too low, largely as they leave out the ions beyond the cell.", "light": "Missed. All 16 energies were too low, by 0.45 eV on average (17%; DD-r²SCAN's missed by 12% and HISS's by 11%) and by up to 1.3 in ZnO, though changes over 0.2 eV within a host all had the right sign. Ten widths in GaN were within 11% on average, but their order was unreliable.", "cross_sections": "Missed badly. 30 of 44 got a value. The 16 that release under three times their relaxation energy were off by a median factor of 10, and by up to 10⁵. The other 14 were off by a median factor of about 6,000, and by up to 10¹⁰ or more, nearly all too low, as were all 7 at attractive centres.", "barriers": "Missed. The cross-sections' own had a value for only 11, which missed by 0.02 eV on average, or as much as their size. Of the 16 classical barriers on the curves, 8 were under 0.1 eV, and the rest were 0.12 to 2.3 eV. So a high barrier or a small cross-section here doesn't show that the real capture is slow."}, "known_error": "A random sample, of 69 levels of 25 defects, was repeated in HSE06 in a cell about twice as large, at one k-point. In gaps over 2 eV the levels moved by 0.3% of the gap on average, the relaxation energies by 1.5% of their mean and the barriers by 5% of theirs. In narrower gaps those were 1.3%, 7% and 27%, the last mostly in a few cases. Cross-sections typically moved under twofold, but at worst by over 10⁵ (in Ge). By the later, fuller set of those repeats, about one in nine distances between the minima, and one in seven Huang–Rhys factors, moved by 10% or more. Searching 26 crossings in all coordinates changed their barriers by about 20% of their mean, and lowered 5 by over 0.1 eV. In a small cell, VASP's HSE06 repeated 172 sums of the two relaxation energies to 0.3% of their mean in the wider gaps, and to 0.5% in the narrower. In one more it ended in another electronic state, and was 55% higher. A barrier that rests on an extended curve is rough. Searching 61 defects again, with three times the random moves, found a lower state at 7 of their 183 stable charges (4%).", "definitions": "Q is the mass-weighted distance along the straight line from the higher charge's minimum (x = 0) to the lower's (x = 1). A charge's relaxation energy is its energy at the other's structure above its own minimum. Its phonon energy is from the cell's curvature along Q about that minimum, and its Huang–Rhys factor counts the phonons in its relaxation. A barrier on the curves is the least classical energy at which the two states meet, with the carrier at its band's edge. Tunnelling or a crossing off the line can make a real activation energy far lower, and a repulsive centre's field adds to it. Marcus's is (released − λ)²/4λ, for the mean relaxation energy λ, where the two are within twofold. A capture is inverted if it releases more than the final charge's relaxation energy. Light's energies are vertical ones, between the level and that band's edge. They're given where they lie in the gap and both charges keep the carrier on the defect, and don't show that it glows. A width is at half height, for a Gaussian. It takes one vibration along the line for all those in the cell, and so is narrower than they would give wherever soft and stiff ones both take part. A cross-section is for direct capture by many phonons alone, into one final structure, and is the coefficient over √(3kT/m), with the density-of-states mass. It leaves out capture through excited or hydrogen-like states, other vibrations, Auger capture and light, so a real one can be far larger. The carrier is taken to be in its band, though many oxides trap holes by themselves. A host's atom between the sites, with an empty site beside it, has sometimes just swung aside by about 1 Å, with its bonds whole. A small v is a vacancy.", "band_gap_eV": {"HSE06": 3.14, "DD-r²SCAN": 3.5, "HISS": 3.68, "r²SCAN": 2.61}, "level_above_valence_band_eV": {"HSE06": 0.63, "DD-r²SCAN": 0.79, "HISS": 0.91, "r²SCAN": 0.29}, "distance_between_the_minima_u½Å": {"HSE06": 1.84, "DD-r²SCAN": 1.8, "HISS": 1.82, "r²SCAN": 1.76}, "longest_move_of_an_atom_Å": {"HSE06": 0.24, "DD-r²SCAN": 0.23, "HISS": 0.23, "r²SCAN": 0.23}, "part_of_each_relaxation_energy_from_ions_beyond_the_cell_eV": 0.09, "states": [{"charge": 2, "net_spin_μB": 1, "structure_in_HSE06": "One O lies 0.46 Å from a 4-fold site of C, with 3 Si at 1.84 to 1.85 Å. One As lies on a 4-fold site of Si, with 3 C at 1.90 Å. Those two atoms are 2.56 Å apart.", "relaxation_energy_eV": {"HSE06": 0.66, "DD-r²SCAN": 0.67, "HISS": 0.71, "r²SCAN": 0.59}, "phonon_energy_meV": {"HSE06": 37, "DD-r²SCAN": 38, "HISS": 39, "r²SCAN": 37}, "Huang_Rhys_factor": {"HSE06": 16.0, "DD-r²SCAN": 16.0, "HISS": 17.0, "r²SCAN": 14.0}}, {"charge": 1, "net_spin_μB": 0, "structure_in_HSE06": "One O lies 0.71 Å from a 4-fold site of C, with 3 Si at 1.78 to 1.83 Å. One As lies on a 4-fold site of Si, with 3 C at 1.94 to 1.96 Å. Those two atoms are 2.64 Å apart.", "relaxation_energy_eV": {"HSE06": 0.65, "DD-r²SCAN": 0.66, "HISS": 0.7, "r²SCAN": 0.62}, "phonon_energy_meV": {"HSE06": 40, "DD-r²SCAN": 41, "HISS": 41, "r²SCAN": 40}, "Huang_Rhys_factor": {"HSE06": 15.0, "DD-r²SCAN": 15.0, "HISS": 15.0, "r²SCAN": 14.0}}], "electron_capture": {"reaction": "As_Si–O_C(+2) + e⁻ → As_Si–O_C(+1)", "centre": "attractive", "energy_released_eV": {"HSE06": 2.51, "DD-r²SCAN": 2.72, "HISS": 2.77, "r²SCAN": 2.32}, "barrier_on_the_curves_eV": {"HSE06": "not found, as too few points count", "DD-r²SCAN": "not found, as too few points count", "HISS": "not found, as too few points count", "r²SCAN": "not found, as too few points count"}, "Marcus's_barrier_eV": {"HSE06": 1.33, "DD-r²SCAN": 1.59, "HISS": 1.5, "r²SCAN": 1.22}, "emitted_light_eV": {"HSE06": 1.87, "DD-r²SCAN": 2.06, "HISS": 2.07, "r²SCAN": 1.7}, "its_width_at_0_K_eV": {"HSE06": 0.4, "DD-r²SCAN": 0.4, "HISS": 0.41, "r²SCAN": 0.39}, "absorbed_light_that_frees_the_carrier_eV": {"DD-r²SCAN": 3.38, "HISS": 3.48}, "no_cross_section": "The curves give none."}, "hole_capture": {"reaction": "As_Si–O_C(+1) + h⁺ → As_Si–O_C(+2)", "centre": "repulsive", "energy_released_eV": {"HSE06": 0.63, "DD-r²SCAN": 0.79, "HISS": 0.91, "r²SCAN": 0.29}, "barrier_on_the_curves_eV": {"HSE06": 0.0, "DD-r²SCAN": 0.01, "HISS": 0.01, "r²SCAN": 0.04}, "Marcus's_barrier_eV": {"HSE06": 0.0, "DD-r²SCAN": 0.01, "HISS": 0.01, "r²SCAN": 0.04}, "emitted_light_eV": {"DD-r²SCAN": 0.12, "HISS": 0.2}, "absorbed_light_that_frees_the_carrier_eV": {"HSE06": 1.27, "DD-r²SCAN": 1.45, "HISS": 1.61, "r²SCAN": 0.9}, "direct_multiphonon_cross_section_at_300_K_cm²": {"HSE06": 4.9e-17, "DD-r²SCAN": 4.5e-17, "HISS": 3.6e-17, "r²SCAN": 8.6e-18}, "its_range_among_the_hybrids_in_decades": 0.1, "in_HSE06": {"coupling_eV_per_u½Å": 0.04, "coupling_taken_at": "As_Si–O_C(+2)", "Sommerfeld_factor_at_300_K": 0.0028, "coefficient_at_300_K_cm³_per_s": 4.5e-10, "cross_section_cm²": {"150 K": 9.6e-18, "450 K": 9.3e-17}, "its_activation_energy_near_300_K_eV": 0.05}}, "agreement_between_methods": {"the_level_lies": {"in the gap's lower half": "HSE06, DD-r²SCAN, HISS and r²SCAN"}, "the_electron's_capture_is": {"inverted": "HSE06, DD-r²SCAN, HISS and r²SCAN"}, "the_hole's_capture_is": {"not inverted": "HSE06 and r²SCAN", "inverted": "DD-r²SCAN and HISS"}, "range_of_λ_among_the_hybrids_as_percent_of_its_mean": 8}, "atoms_in_HSE06": {"orbital_that_takes_the_carrier": "By Löwdin's projections at x = 0.5 and one k-point, which can make like atoms differ, it has 50% on As1 (mostly p), 7% on O1 (mostly p), 7% on C1 (mostly p), 6% on C2 (mostly p) and 6% on C3 (mostly p), and 3% on the half of the atoms that is furthest from the defect.", "bonds_and_near_distances_that_change_most_Å_from_+2_to_+1": ["C3–As1 1.899 → 1.960", "C2–As1 1.899 → 1.957", "Si1–O1 1.840 → 1.782", "Si5–C1 1.896 → 1.849", "C1–As1 1.898 → 1.942", "C2–Si4 1.896 → 1.855"], "columns": "atom | place at x = 0, in Å from the defect's middle | move to x = 1, in Å | moments at x = 0 and 1, in μB | Bader charges likewise", "nearest_atoms": ["O1 | -1.04 0.60 -0.44 | -0.18 0.10 -0.11 | 0.10 0.00 | -1.70 -1.75", "As1 | 1.04 -0.60 0.44 | -0.14 0.09 -0.03 | 0.42 0.00 | 1.14 0.88", "Si1 | -0.73 0.42 -2.24 | -0.02 0.01 0.00 | 0.01 0.00 | 2.92 2.93", "Si2 | -0.73 2.24 0.34 | -0.01 -0.02 -0.02 | 0.01 0.00 | 2.92 2.91", "Si3 | -2.32 -0.49 0.34 | 0.01 0.01 -0.02 | 0.01 0.00 | 2.92 2.92", "C1 | 0.91 -0.53 2.33 | 0.04 -0.02 0.02 | 0.07 0.00 | -2.34 -2.46", "C2 | 2.50 0.39 -0.27 | 0.02 -0.02 0.01 | 0.06 0.00 | -2.32 -2.43", "C3 | 0.90 -2.35 -0.27 | 0.02 0.00 0.01 | 0.06 0.00 | -2.32 -2.43", "Si4 | 4.02 -0.53 0.38 | -0.01 0.00 0.00 | 0.03 0.00 | 2.87 2.88", "Si5 | 2.47 -1.43 2.92 | 0.00 0.00 0.00 | 0.03 0.00 | 2.86 2.88"]}, "curves_in_HSE06": {"columns": "x | Q in u½Å | the cell's energy in eV above its own minimum, of As_Si–O_C(+2) | of As_Si–O_C(+1). Brackets mark a point that the curve leaves out, as one charge's electrons are changing their state there or before it, and a dash one that wasn't obtained.", "points": ["-2.65 | -4.87 | 2.697 | (4.135)", "-1.83 | -3.35 | 1.351 | (2.843)", "-1.09 | -2.01 | 0.555 | 1.892", "-0.50 | -0.92 | 0.129 | 1.133", "0.00 | 0.00 | 0.000 | 0.559", "0.25 | 0.46 | 0.035 | 0.327", "0.50 | 0.92 | 0.141 | 0.150", "0.75 | 1.38 | 0.320 | 0.039", "1.00 | 1.84 | 0.569 | 0.000", "1.48 | 2.71 | (1.209) | 0.149", "1.96 | 3.59 | (1.806) | 0.605", "2.45 | 4.49 | – | 1.400", "2.97 | 5.45 | – | 2.596"]}, "host_crystal": {"primitive_cell_Å": ["3.0779 0.0000 0.0000", "-1.5390 2.6655 0.0000", "0.0000 0.0000 10.0772"], "supercell_matrix": [[0, 4, 0], [2, -1, -1], [-5, -2, 0]], "nearest_image_Å": 12.3, "means_over_directions_in_r²SCAN": {"optical_permittivity": 6.64, "static_permittivity": 10.0, "mean_longitudinal_optical_phonon_meV": 121}, "masses_of_one_band_and_valley_in_HSE06": {"electron": {"density_of_states": 0.35, "harmonic_mean": 0.34}, "hole": {"density_of_states": 1.6, "harmonic_mean": 0.68}}}, "run_times": ["HSE06 relaxation and search for lower electronic states in our DFT code, 3 runs (160 atoms): 26 to 52 s each on one H100.", "HSE06 in our DFT code: both charges' relaxations, the points of both curves, and the searches for lower electronic states (160 atoms): 188 s on one H100.", "HSE06 relaxation of the perfect supercell, and band edges in the primitive cell, in our DFT code (160 atoms): 17 s on one H200.", "HSE06 electron–phonon couplings with the band edges in our DFT code (160 atoms): 143 s on one H100.", "DD-r²SCAN in our DFT code: both charges' relaxations, the points of both curves, and the searches for lower electronic states (160 atoms): 271 s on one H100.", "DD-r²SCAN relaxation of the perfect supercell, and band edges in the primitive cell, in our DFT code (160 atoms): 22 s on one H200.", "HISS in our DFT code: both charges' relaxations, the points of both curves, and the searches for lower electronic states (160 atoms): 287 s on one H100.", "HISS relaxation of the perfect supercell, and band edges in the primitive cell, in our DFT code (160 atoms): 24 s on one H200.", "r²SCAN in our DFT code: both charges' relaxations, the points of both curves, and the searches for lower electronic states (160 atoms): 997 s on 32 vCPUs (Intel Xeon 6975P-C).", "r²SCAN relaxation of the perfect supercell, and band edges in the primitive cell, in our DFT code (160 atoms): 27 s on 32 vCPUs (AMD EPYC)."]}